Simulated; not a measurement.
{"title": "First ligand exchange, on hydroxylated monoclinic ZrO₂(001), with 7.5 bridging OH per nm²: WF₆ binds at O–H and loses F as HF", "sort": "first ligand exchange", "process": "Steps of this sort occur in a precursor's half-cycle of atomic layer deposition. These molecules and this surface are one of many combinations that were calculated for comparison, and need not be a working process.", "equation": "O–H* + WF₆ → O–WF₅* + HF", "notation": "A star marks what is bound to the surface.", "surface": "hydroxylated monoclinic ZrO₂(001), with 7.5 bridging OH per nm²", "molecules": ["WF₆, tungsten hexafluoride", "HF, hydrogen fluoride"], "series": [{"series": "on several surfaces: WF₆ binds at X–H and loses F as HF", "what_changes": "the surface", "here": "hydroxylated monoclinic ZrO₂(001), with 7.5 bridging OH per nm²"}], "method": {"slab": "The slab was cut from the bulk crystal, with 4 trilayers, of which the lowest is held. Water was split on it, at places that were sought with the learned potential PET-MAD and ranked in r²SCAN+rVV10. Its back has the same ending, which is held too. The cell has r²SCAN+rVV10's own lattice constants. For this record DFT relaxed all but the 36 held atoms of the slab's 120 (Zr₃₂H₁₆O₇₂), in a periodic cell of 10.26 by 10.46 Å at 90° (1.07 nm²) that is 27.5 Å high. Any DFT that went into making the slab beforehand, as for its lattice constants, was done in our DFT code, another plane-wave PAW code.", "dft": "Plane-wave PAW DFT in VASP 6.6.1, with a cutoff of 500 eV, the Γ point alone, Gaussian smearing of 0.01 eV and a dipole correction. Each gas is one molecule in a box, at the same cutoff. The PAW datasets are VASP's F_GW_new, H_GW, O_GW_new, W_sv_GW and Zr_sv_GW, whose projectors are applied in real space on slabs. Structures were converged on r²SCAN+rVV10's own forces, to 0.03 eV/Å unless a doubt says otherwise, by our optimiser, in which a learned potential only chooses the next point. Each energy is then a single point from a fresh start, with its total moment held at a whole number. Where a closed shell on a slab had orbitals that polarise easily, or a narrow gap, a start with opposed moments was tried too, and a triplet if that won, if the gap was narrow or, in r²SCAN+rVV10, if one atom had filled and empty levels close together. A molecule with a small gap was tried at other total moments. Other methods began from r²SCAN+rVV10's moments, and on a slab kept an open shell's total. The lowest state is given, and that search can miss a lower one. The values in HSE06-D3(BJ), rev-vdW-DF2 and RPBE are such single points on r²SCAN+rVV10's structures, and not those methods' own minima or saddles. RPBE has no dispersion term, so can put a state that dispersion binds, as it does a large adsorbed molecule, far too high. Short launches in RPBE start each run, seed its spins, and print the charges of r²SCAN+rVV10's orbitals, which they then hold still. Their energies and forces, of which VASP can warn, aren't used.", "search": "Paths were searched with the potential PET-MAD (PET-MAD-S 1.6, learned from r²SCAN without spin), with D3(BJ) added. From 28 choices of reacting atoms it relaxed 212 poses with the bonds half made, tried to climb from 32 of them to saddles, and drove the bonds from 20 other starts, and found 3 paths, repeats included. The choices were of these sorts: at an OH bonded to two Zr, with that group's own hydrogen; at an OH bonded to two Zr, with the proton of a neighbour, an OH bonded to two Zr; at an O atom bonded to two Zr, with the proton of a neighbour, an OH bonded to two Zr; at an OH bonded to two Zr, with that group's own hydrogen, from a start that also touches an OH bonded to two Zr; at an OH bonded to two Zr, with that group's own hydrogen, from a start that also touches an O atom bonded to two Zr. A second learned potential made 192 further searches for saddles and relaxed 200 poses of the adsorbed gas. 4 of the lowest paths were then tried in DFT. The record gives one that runs downhill from the gas if there is one, and otherwise the lowest, preferring those without side reactions. Each saddle has a negative curvature in DFT, and was followed down on both sides. A lower path, or another reaction altogether, may exist. Any barrier between the gas and the path's start wasn't searched for in DFT.", "zero_point_terms": "They are harmonic, from the vibrations of 13 atoms at and around the reacting bonds, with all the others held. Each is for r²SCAN+rVV10's own states, and needn't suit a method whose value is between others. DFT's are from central differences of 0.03 Å, which soften the turning of an X–H, so that a free H₂'s or HF's reads up to about 200i cm⁻¹. "}, "known_errors": ["This sort of step missed our check against measurements. Against 4 measured apparent activation energies, of silanes with silica's OH and of water with Al–CH₃, with zero-point terms added, r²SCAN+rVV10 was off by 0.27 eV on average (31% of their mean size), and too low in 2. On the same structures the error was 0.26 eV (30%) in HSE06-D3(BJ), 0.28 eV (33%) in rev-vdW-DF2, 0.48 eV (56%) in RPBE. Of 5 differences over 0.3 eV between those cases, r²SCAN+rVV10 had the right sign in 3, and was off by 0.45 eV (55%) on average. One reference was measured in supercritical CO₂, and one is our slope through two measured rates. No barrier of a metal precursor, or on a nitride, was checked. As a rough test of energies, one molecule's ligand exchanges in r²SCAN+rVV10 released this share of a whole cycle's measured heat, which includes the film's condensation: 72% for Al₂O₃. These checks, and any counts of repeated searches, are from calculations in our DFT code, another code. On our DFT code's structures for 81 cases, VASP's barriers and energies differed from that code's by a mean 0.016 eV in r²SCAN+rVV10 (1.4% of their mean size), by 0.009 eV or less in HSE06-D3(BJ) and RPBE (under 1%), and by 0.031 eV in rev-vdW-DF2 (3%). In the 38 quickest of 64 cases that were repeated whole, r²SCAN+rVV10's values differed by a median 0.013 eV (1%). But three of those searches ended with another path or site, and had values up to fourfold, or 1.5 eV, apart.", "In 97 random steps of this kind, searched with one potential, a second search with twice the tries found a path more than 0.1 eV lower, or one with no barrier, in 16, where barriers averaged 0.9 eV. Three slower ones hadn't ended, and neither search can find a mechanism that wasn't among its routes.", "In our DFT code, a finer k-mesh moved barriers and reaction energies by under 0.01 eV on average (under 1%), and by 0.17 eV at most.", "Energies are electronic ones, extrapolated to no smearing, with no zero-point, thermal or entropy terms and no spin–orbit coupling. They hold for this slab and coverage, and the slab's size wasn't varied for this case."], "reacting_bonds": {"site_and_mechanism": "at an OH bonded to two Zr, with that group's own hydrogen, from a start that also touches an O atom bonded to two Zr", "bonds_to_form": ["H118–F123", "W121–O115"], "bonds_to_break": ["O115–H118"], "pairs_that_the_search_drew_together": ["W121–O107"], "bonds_free_to_break_or_stay": ["W121–F123"]}, "outcome": "One saddle was found on the path.", "values": [{"quantity": "barrier", "definition": "The energy of the saddle less that of the adsorbed complex. The path itself starts 0.23 eV above the latter, and no barrier between those two was calculated.", "eV": {"r²SCAN+rVV10": 0.92, "HSE06-D3(BJ)": 1.0, "rev-vdW-DF2": 0.87, "RPBE": 1.04}, "agreement": "The slab's 3 methods with dispersion span 0.13 eV, or 14% of r²SCAN+rVV10's value.", "zero_point_term_to_add_eV": {"r²SCAN+rVV10": -0.11}}, {"quantity": "saddle's energy from the gas", "definition": "The energy of the saddle less that of the reactants apart. It's negative where the saddle lies below the gas's level.", "eV": {"r²SCAN+rVV10": -0.65, "HSE06-D3(BJ)": -0.54, "rev-vdW-DF2": -0.27, "RPBE": 1.32}, "agreement": "The slab's 3 methods with dispersion agree on the sign, and span 0.38 eV, or 58% of r²SCAN+rVV10's value. RPBE, without dispersion, has the opposite sign to r²SCAN+rVV10.", "zero_point_term_to_add_eV": {"r²SCAN+rVV10": -0.05}}, {"quantity": "reverse barrier", "definition": "The energy of the saddle less that of the path's end.", "eV": {"r²SCAN+rVV10": 1.41, "HSE06-D3(BJ)": 1.54, "rev-vdW-DF2": 1.4, "RPBE": 1.45}, "agreement": "The slab's 3 methods with dispersion span 0.14 eV, or 10% of r²SCAN+rVV10's value.", "zero_point_term_to_add_eV": {"r²SCAN+rVV10": -0.07}}, {"quantity": "largest rise", "definition": "Each method's own largest rise from one state to a later one, between the reactants and the products, among the states that it calculated. In r²SCAN+rVV10 it's from the adsorbed complex to the saddle.", "eV": {"r²SCAN+rVV10": 0.92, "HSE06-D3(BJ)": 1.0, "rev-vdW-DF2": 0.87, "RPBE": 1.32}, "agreement": "The slab's 3 methods with dispersion span 0.13 eV, or 14% of r²SCAN+rVV10's value.", "zero_point_term_to_add_eV": {"r²SCAN+rVV10": -0.11}}, {"quantity": "adsorption energy", "definition": "The energy of the adsorbed complex less that of the reactants apart. It's negative where the gas binds, before it reacts. Only places near the reacting sites were searched.", "eV": {"r²SCAN+rVV10": -1.58, "HSE06-D3(BJ)": -1.54, "rev-vdW-DF2": -1.14, "RPBE": 0.28}, "agreement": "The slab's 3 methods with dispersion agree on the sign, and span 0.44 eV, or 28% of r²SCAN+rVV10's value. RPBE, without dispersion, has the opposite sign to r²SCAN+rVV10.", "zero_point_term_to_add_eV": {"r²SCAN+rVV10": 0.06}}, {"quantity": "reaction energy", "definition": "The energy of the products apart less that of the reactants apart. It's negative where the step releases energy. The surface after was relaxed from this path's end, and may not be in its lowest form.", "eV": {"r²SCAN+rVV10": -1.3, "HSE06-D3(BJ)": -1.43, "rev-vdW-DF2": -1.03, "RPBE": 0.08}, "agreement": "The slab's 3 methods with dispersion agree on the sign, and span 0.40 eV, or 31% of r²SCAN+rVV10's value. RPBE, without dispersion, has the opposite sign to r²SCAN+rVV10.", "zero_point_term_to_add_eV": {"r²SCAN+rVV10": -0.06}}, {"quantity": "reaction energy before anything leaves", "definition": "The energy of the path's end less that of the reactants apart.", "eV": {"r²SCAN+rVV10": -2.07, "HSE06-D3(BJ)": -2.07, "rev-vdW-DF2": -1.67, "RPBE": -0.12}, "agreement": "The slab's 3 methods with dispersion agree on the sign, and span 0.40 eV, or 19% of r²SCAN+rVV10's value. RPBE, without dispersion, has the same sign as r²SCAN+rVV10.", "zero_point_term_to_add_eV": {"r²SCAN+rVV10": 0.02}}, {"quantity": "desorption energy of what leaves", "definition": "The energy of the products apart less that of the path's end. It includes the surface's relaxation afterwards, and no barrier to it was searched for.", "eV": {"r²SCAN+rVV10": 0.77, "HSE06-D3(BJ)": 0.64, "rev-vdW-DF2": 0.64, "RPBE": 0.21}, "agreement": "The slab's 3 methods with dispersion agree on the sign, and span 0.13 eV, or 17% of r²SCAN+rVV10's value. RPBE, without dispersion, has the same sign as r²SCAN+rVV10.", "zero_point_term_to_add_eV": {"r²SCAN+rVV10": -0.08}}], "rate_constants": {"about": "log₁₀ of rates in s⁻¹ over one saddle at one site, by harmonic transition-state theory. Each takes its method's energies, and r²SCAN+rVV10's quantum vibrations of the atoms that the zero-point terms cover, with those under 50 cm⁻¹ raised to that. The spread is that of the methods with dispersion. It isn't the whole error, since tunnelling, other paths, anharmonic motion and the other atoms' entropy are left out. None is given where a barrier is too low for the theory, or from a molecule that the method binds by under 3kT. They haven't been checked against measurements, and aren't rates of growth or etching.", "tables": [{"of": "From the gas over the saddle. It's for a free site and an ideal gas at 1 Torr, and holds while adsorbed molecules mostly desorb again. None is given where they would mostly fill the site.", "rates": [{"celsius": 200, "log10_per_second": {"r²SCAN+rVV10": null, "HSE06-D3(BJ)": null, "rev-vdW-DF2": 2.7, "RPBE": -14.2}}, {"celsius": 300, "log10_per_second": {"r²SCAN+rVV10": null, "HSE06-D3(BJ)": null, "rev-vdW-DF2": 2.2, "RPBE": -11.7}}, {"celsius": 400, "log10_per_second": {"r²SCAN+rVV10": null, "HSE06-D3(BJ)": 3.9, "rev-vdW-DF2": 1.9, "RPBE": -10.0}}]}, {"of": "From the adsorbed complex over the saddle. The molecule can desorb instead, so this doesn't rank gases by how readily they react.", "rates": [{"celsius": 100, "log10_per_second": {"r²SCAN+rVV10": 1.3, "HSE06-D3(BJ)": 0.2, "rev-vdW-DF2": 2.0, "RPBE": null}, "spread_in_decades": 1.8}, {"celsius": 200, "log10_per_second": {"r²SCAN+rVV10": 3.6, "HSE06-D3(BJ)": 2.8, "rev-vdW-DF2": 4.2, "RPBE": null}, "spread_in_decades": 1.4}, {"celsius": 300, "log10_per_second": {"r²SCAN+rVV10": 5.1, "HSE06-D3(BJ)": 4.5, "rev-vdW-DF2": 5.6, "RPBE": null}, "spread_in_decades": 1.1}, {"celsius": 400, "log10_per_second": {"r²SCAN+rVV10": 6.2, "HSE06-D3(BJ)": 5.6, "rev-vdW-DF2": 6.6, "RPBE": null}, "spread_in_decades": 1.0}]}, {"of": "Backwards from the path's end over the saddle. The molecule can desorb instead, so this doesn't rank gases by how readily they react.", "rates": [{"celsius": 100, "log10_per_second": {"r²SCAN+rVV10": -6.2, "HSE06-D3(BJ)": -7.9, "rev-vdW-DF2": -6.1, "RPBE": -6.6}, "spread_in_decades": 1.8}, {"celsius": 200, "log10_per_second": {"r²SCAN+rVV10": -2.4, "HSE06-D3(BJ)": -3.7, "rev-vdW-DF2": -2.3, "RPBE": -2.7}, "spread_in_decades": 1.4}, {"celsius": 300, "log10_per_second": {"r²SCAN+rVV10": 0.1, "HSE06-D3(BJ)": -1.0, "rev-vdW-DF2": 0.2, "RPBE": null}, "spread_in_decades": 1.2}, {"celsius": 400, "log10_per_second": {"r²SCAN+rVV10": 1.9, "HSE06-D3(BJ)": 0.9, "rev-vdW-DF2": 1.9, "RPBE": null}, "spread_in_decades": 1.0}]}]}, "notes": ["A separate search over sites and conformers found no product of this equation alone that lies more than 0.05 eV below this path's.", "HSE06-D3(BJ)'s exact exchange is on VASP's coarser grid (PRECFOCK = Fast). "], "states": {"about": "All of these are r²SCAN+rVV10's, unless a key names another method. An atom's number is its place in the cell, and a bonded neighbour is any atom within about 1.3 times the sum of the covalent radii, which at a saddle can be a mere contact. Energies count from the surface before the step, with any arriving gas far away. An imaginary wavenumber is from DFT's curvature along a direction that the optimiser's model gave, so its size is roughly a lower limit. Stiff vibrations are the harmonic ones above 1300 cm⁻¹, of the atoms around the reacting bonds alone. A slab's gap and edges are those of the whole thin slab at its k-points, surface states and underside included, so they aren't the material's own. Where a molecule has no bound empty level, its LUMO is a state of its box. The dipole is the whole cell's, and is positive where its positive end is on top. Bader's charges are from VASP's smooth valence density, in basins that critic2 found, and in tests lay up to 0.23 e from those of our DFT code (about 6% of Si's, and 10% of H's). ", "in_order": [{"state": "the surface before the step", "is": "a minimum", "lengths_Å": {"O115–H118": 0.96}, "stiff_vibrations_per_cm": [3810], "bonded_neighbours_Å": {"O107": "Zr99 1.96, Zr95 2.02", "O115": "H118 0.96, Zr100 2.16, Zr95 2.22", "H118": "O115 0.96"}, "bader_charges_e": {"O107": -1.24, "O115": -1.32, "H118": 0.64}, "gap_eV": {"r²SCAN+rVV10": 4.39, "HSE06-D3(BJ)": 5.52}, "band_edges_from_the_vacuum_eV": {"r²SCAN+rVV10": {"highest_filled": -7.1, "lowest_empty": -2.71}, "HSE06-D3(BJ)": {"highest_filled": -7.86, "lowest_empty": -2.35}}, "dipole_e_Å": -0.02}, {"state": "the arriving gas", "is": "a molecule of WF₆", "lengths_Å": {"W121–F123": 1.84}, "bonded_neighbours_Å": {"W121": "F122 1.84, F123 1.84, F126 1.84, F125 1.84, F124 1.84, F127 1.84", "F123": "W121 1.84"}, "bader_charges_e": {"W121": 3.44, "F123": -0.57}, "homo_lumo_gap_eV": {"r²SCAN+rVV10": 5.91, "HSE06-D3(BJ)": 7.31}}, {"state": "the adsorbed complex", "is": "a minimum off the path, the lowest that was found with the gas whole, which may lie at another site", "energy_eV": -1.58, "lengths_Å": {"W121–F123": 1.85, "W121–O107": 1.91, "F125–Zr99": 2.21}, "stiff_vibrations_per_cm": [3775], "bonded_neighbours_Å": {"Zr99": "O89 2.05, O88 2.10, O103 2.11, O107 2.13, O116 2.18, O83 2.23, F125 2.21", "O107": "W121 1.91, Zr99 2.13, Zr95 2.19", "W121": "F123 1.85, F124 1.86, F126 1.86, F127 1.91, F122 1.94, F125 2.07, O107 1.91", "F123": "W121 1.85", "F125": "W121 2.07, Zr99 2.21"}, "bader_charges_e": {"Zr99": 2.71, "O107": -1.18, "W121": 3.38, "F123": -0.58, "F125": -0.71, "sum over the atoms from the gas": -0.4}, "gap_eV": {"r²SCAN+rVV10": 3.03, "HSE06-D3(BJ)": 4.11}, "dipole_e_Å": -0.64, "other_bonds_since_the_reactants": "Zr99–F125 formed"}, {"state": "the path's start", "is": "a minimum", "energy_eV": -1.34, "lengths_Å": {"H118–F123": 1.61, "W121–O115": 3.52, "O115–H118": 0.97, "W121–O107": 1.84, "W121–F123": 1.9}, "other_bonds_since_the_reactants": "Zr97–F126 and Zr99–F124 formed"}, {"state": "the saddle", "is": "a saddle", "energy_eV": -0.65, "lengths_Å": {"H118–F123": 1.12, "W121–O115": 2.01, "O115–H118": 1.23, "W121–O107": 1.99, "W121–F123": 2.18}, "angles_deg": {"O115–H118–F123": 141, "W121–F123–H118": 75, "H118–O115–W121": 80, "F123–W121–O115": 64}, "imaginary_wavenumber_per_cm": 449, "stiff_vibrations_per_cm": [1839], "bonded_neighbours_Å": {"O107": "W121 1.99, Zr99 2.04, Zr95 2.11", "O115": "H118 1.23, W121 2.01, Zr95 2.35, Zr100 2.42", "H118": "F123 1.12, O115 1.23", "W121": "F127 1.84, F125 1.85, F122 1.87, F124 2.04, F126 2.09, F123 2.18, O107 1.99, O115 2.01", "F123": "H118 1.12, W121 2.18"}, "bader_charges_e": {"O107": -1.19, "O115": -1.24, "H118": 0.69, "W121": 3.32, "F123": -0.7}, "gap_eV": {"r²SCAN+rVV10": 3.02, "HSE06-D3(BJ)": 4.1}, "dipole_e_Å": -0.69, "other_bonds_since_the_reactants": "Zr95–F126 and Zr99–F124 formed"}, {"state": "the path's end", "is": "a minimum", "energy_eV": -2.07, "lengths_Å": {"H118–F123": 0.97, "W121–O115": 1.83, "O115–H118": 2.45, "W121–O107": 1.99, "W121–F123": 3.65}, "stiff_vibrations_per_cm": [3162], "bonded_neighbours_Å": {"O107": "W121 1.99, Zr99 2.08, Zr95 2.15", "O115": "W121 1.83, Zr95 2.28, Zr100 2.30", "H118": "F123 0.97", "W121": "O115 1.83, O107 1.99, F127 1.86, F122 1.88, F125 1.94, F126 1.96, F124 2.02", "F123": "H118 0.97, Zr100 2.42"}, "bader_charges_e": {"O107": -1.22, "O115": -1.13, "H118": 0.79, "W121": 3.31, "F123": -0.8}, "gap_eV": {"r²SCAN+rVV10": 3.14, "HSE06-D3(BJ)": 4.21}, "dipole_e_Å": -0.49, "other_bonds_since_the_reactants": "Zr95–F126, Zr99–F124 and Zr100–F123 formed"}, {"state": "the surface after the step", "is": "a minimum", "lengths_Å": {"W121–O115": 1.82, "W121–O107": 2.0}, "bonded_neighbours_Å": {"O107": "W121 2.00, Zr99 2.06, Zr95 2.11", "O115": "W121 1.82, Zr100 2.34, Zr95 2.38", "W121": "O115 1.82, O107 2.00, F127 1.85, F125 1.85, F122 1.89, F126 2.05, F124 2.07"}, "bader_charges_e": {"O107": -1.21, "O115": -1.11, "W121": 3.29}, "gap_eV": {"r²SCAN+rVV10": 3.49, "HSE06-D3(BJ)": 4.57}, "band_edges_from_the_vacuum_eV": {"r²SCAN+rVV10": {"highest_filled": -8.01, "lowest_empty": -4.52}, "HSE06-D3(BJ)": {"highest_filled": -8.81, "lowest_empty": -4.24}}, "dipole_e_Å": -0.58, "other_bonds_since_the_reactants": "Zr95–F126 and Zr99–F124 formed"}, {"state": "the leaving gas", "is": "a molecule of HF", "lengths_Å": {"H118–F123": 0.92}, "stiff_vibrations_per_cm": [4053], "bonded_neighbours_Å": {"H118": "F123 0.92", "F123": "H118 0.92"}, "bader_charges_e": {"H118": 0.77, "F123": -0.77}, "homo_lumo_gap_eV": {"r²SCAN+rVV10": 9.72, "HSE06-D3(BJ)": 10.73}}]}, "structures": {"about": "Positions in Å of the reacting groups and the atoms that hold them, with the vacuum along +z. The slab is periodic in its plane, so two bonded atoms may be printed a cell apart. The minima and saddles are r²SCAN+rVV10's.", "the path's start": "Zr95 6.75 8.13 15.47; Zr97 3.84 5.47 15.97; Zr99 8.92 5.42 16.02; Zr100 8.98 10.66 15.78; O107 7.20 6.57 16.97; O115 8.20 8.95 16.78; H118 8.26 8.74 17.72; W121 6.93 6.36 18.78; F122 6.57 4.50 18.84; F123 8.05 7.86 19.05; F124 8.85 5.65 18.29; F125 7.63 5.89 20.44; F126 5.06 6.15 18.02; F127 5.81 7.50 19.71", "the saddle": "Zr95 6.71 8.06 15.59; Zr97 3.81 5.43 15.88; Zr99 9.04 5.44 15.90; Zr100 8.98 10.67 15.85; O107 7.51 6.49 16.75; O115 8.21 8.83 17.22; H118 9.14 9.00 18.01; W121 7.82 7.34 18.52; F122 6.65 5.95 18.97; F123 9.53 8.61 18.98; F124 9.49 6.34 17.91; F125 8.59 6.68 20.07; F126 5.97 7.88 17.71; F127 7.06 8.56 19.67", "the path's end": "Zr95 6.72 8.07 15.52; Zr97 3.80 5.42 15.86; Zr99 9.03 5.45 15.90; Zr100 8.96 10.72 15.95; O107 7.50 6.53 16.80; O115 8.10 8.94 17.12; H118 9.67 10.01 18.66; W121 7.99 7.63 18.39; F122 7.65 6.08 19.40; F123 9.65 10.88 18.26; F124 9.58 6.49 17.88; F125 9.58 8.50 19.09; F126 6.06 7.78 18.09; F127 7.36 8.56 19.87"}, "run_times": ["search for the step's paths with the learned potential PET-MAD and D3(BJ) (127 atoms): 6,623 s on 16 vCPUs (Intel Xeon).", "first guesses at the step's saddles with the learned potential PET-MAD and D3(BJ) (127 atoms): 397 s on 16 vCPUs (Intel Xeon).", "searches for saddles and their ends with a learned potential, and not DFT, 3 runs (127 atoms): 50 to 677 s each on one shared H100.", "turning groups about their bonds, with no energies: 3 s on 4 vCPUs (Intel Xeon).", "relaxations with a learned potential, and not DFT, 2 runs (125 to 127 atoms): 27 to 37 s each on one shared H100.", "checks of the proposed structures with the learned potential PET-MAD and D3(BJ), 2 runs (127 atoms): 41 to 2,422 s each on 8 vCPUs (AMD EPYC, Intel Xeon).", "r²SCAN+rVV10 relaxation in VASP, with the learned potential PET-MAD choosing the steps, 8 runs (120 to 127 atoms): 412 to 1,460 s each on 32 vCPUs (AMD EPYC, Intel Xeon).", "r²SCAN+rVV10 single point in VASP, after a rough start in RPBE, 11 runs (120 to 127 atoms): 230 to 773 s each on 32 vCPUs (AMD EPYC, Intel Xeon).", "r²SCAN+rVV10 relaxation of a molecule in VASP, with the learned potential PET-MAD choosing the steps, 2 runs (2 to 7 atoms): 107 to 1,359 s each on 8 vCPUs (AMD EPYC, Intel Xeon).", "r²SCAN+rVV10 single point of a molecule in VASP, after a rough start in RPBE, 2 runs (2 to 7 atoms): 113 to 162 s each on 8 vCPUs (AMD EPYC).", "r²SCAN+rVV10 search for saddles and their ends in VASP, with the learned potential PET-MAD choosing the steps (127 atoms): 23,644 s on 32 vCPUs (AMD EPYC).", "search for the lowest product with the learned potential PET-MAD and D3(BJ) (127 atoms): 465 s on 16 vCPUs (Intel Xeon).", "relaxations with the learned potential PET-MAD and D3(BJ) (125 atoms): 143 s on 16 vCPUs (Intel Xeon).", "rev-vdW-DF2 single point of a molecule in VASP, after a rough start in RPBE, 2 runs (2 to 7 atoms): 32 to 128 s each on 8 vCPUs (AMD EPYC).", "RPBE single point of a molecule in VASP, after a rough start in RPBE, 2 runs (2 to 7 atoms): 16 to 72 s each on 8 vCPUs (AMD EPYC).", "HSE06-D3(BJ) single point of a molecule in VASP, after a rough start in RPBE, 2 runs (2 to 7 atoms): 19 to 55 s each on 8 vCPUs (AMD EPYC, Intel Xeon).", "rev-vdW-DF2 single point in VASP, after a rough start in RPBE, 5 runs (120 to 127 atoms): 208 to 409 s each on 16 vCPUs (AMD EPYC, Intel Xeon).", "RPBE single point in VASP, after a rough start in RPBE, 5 runs (120 to 127 atoms): 163 to 327 s each on 16 vCPUs (AMD EPYC, Intel Xeon).", "HSE06-D3(BJ) single point in VASP, after a rough start in RPBE, 5 runs (120 to 127 atoms): 600 to 1,249 s each on 32 vCPUs (AMD EPYC, Intel Xeon).", "r²SCAN+rVV10 force constants by finite differences in VASP, 5 runs (120 to 127 atoms): 2,385 to 16,262 s each on 32 vCPUs (AMD EPYC, Intel Xeon).", "r²SCAN+rVV10 force constants by finite differences in VASP, 2 runs (2 to 7 atoms): 304 to 1,571 s each on 8 vCPUs (AMD EPYC, Intel Xeon)."]}